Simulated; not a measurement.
{"series": "Monolayers with Si on the site of a cation", "what_changes": "the host", "about": "These values are gathered from the members' own records, and the series may have further members that aren't given here. A pair of members is compared in the methods that have both. The methods disagree on it if two put it in opposite orders, each by more than any stated margin, and it's otherwise too close to tell if one is within that margin. Signs are counted likewise. A percentage is null where the mean size is within the margin. Agreement between methods doesn't show that they're right.", "quantities": [{"quantity": "the neutral defect's formation energy, with every element from its own phase, in eV", "methods_and_checks": ["Plane-wave DFT, of single defects or pairs in free-standing monolayers, in cells of 72 to 252 sites at Γ, with no spin–orbit coupling. Each charge's lowest shape and spin was searched for, and charged cells are corrected to a lone defect. HSE06, r²SCAN+rVV10 and rev-vdW-DF2 are relaxed on their own lattices. The screened hybrid, whose exact exchange follows the sheet's screening, is a single point on HSE06's structure. X_Y is X on a site of Y, v a vacancy, ad an adatom and i an interstitial. The levels missed their lab check, by about 15% of the gap against 12 that were measured on substrates, and ordered those no better than chance. HSE06's type of doping was right in 24 of 26 cases. No formation energy was checked against a measurement."], "members": [{"member": "Si_Mo in MoS₂", "HSE06": 4.42, "r²SCAN+rVV10": 4.18, "rev-vdW-DF2": 4.21}, {"member": "Si_W in WS₂", "HSE06": 4.43, "r²SCAN+rVV10": 4.16, "rev-vdW-DF2": 4.18}, {"member": "Si_W in WSe₂", "HSE06": 3.76, "r²SCAN+rVV10": 3.48, "rev-vdW-DF2": 3.46}, {"member": "Si_Mo in MoSe₂", "HSE06": 3.96, "r²SCAN+rVV10": 3.75, "rev-vdW-DF2": 3.72}, {"member": "Si_Mo in MoTe₂", "note": "At the charge 0, r²SCAN+rVV10 has another shape or spin than HSE06, and rev-vdW-DF2 starts from that.", "HSE06": 3.09, "r²SCAN+rVV10": 2.92, "rev-vdW-DF2": 2.85}, {"member": "Si_B in h-BN", "note": "The defect bends or strains the whole cell, so its energies depend on the cell's size, and a substrate would change them.", "HSE06": 3.1, "r²SCAN+rVV10": 2.94, "rev-vdW-DF2": 3.01}, {"member": "Si_In in InSe", "note": "A carrier spreads over the cell, so this value depends on the cell's size. In r²SCAN+rVV10 it moves by +0.30 eV from Γ to the zone's boundary.", "HSE06": 1.84, "r²SCAN+rVV10": 1.89, "rev-vdW-DF2": 1.23}, {"member": "Si_Hf in HfS₂", "HSE06": 4.33, "r²SCAN+rVV10": 4.32, "rev-vdW-DF2": 3.94}, {"member": "Si_Zr in ZrS₂", "HSE06": 4.22, "r²SCAN+rVV10": 4.24, "rev-vdW-DF2": 3.85}, {"member": "Si_Hf in HfSe₂", "note": "At the charge 0, r²SCAN+rVV10 has another shape or spin than HSE06, and rev-vdW-DF2 starts from that.", "HSE06": 4.16, "r²SCAN+rVV10": 4.15, "rev-vdW-DF2": 3.73}, {"member": "Si_Zr in ZrSe₂", "HSE06": 4.12, "r²SCAN+rVV10": 4.14, "rev-vdW-DF2": 3.64}, {"member": "Si_Pt in PtSe₂", "note": "Its reservoir is a metal that HSE06 suits poorly.", "HSE06": -0.19, "r²SCAN+rVV10": -0.5, "rev-vdW-DF2": -0.45}, {"member": "Si_Pt in PtS₂", "note": "Its reservoir is a metal that HSE06 suits poorly.", "HSE06": -0.92, "r²SCAN+rVV10": -1.17, "rev-vdW-DF2": -1.1}, {"member": "Si_Sn in SnS₂", "HSE06": -0.08, "r²SCAN+rVV10": 0.04, "rev-vdW-DF2": -0.09}, {"member": "Si_Sn in SnSe₂", "HSE06": 0.35, "r²SCAN+rVV10": 0.44, "rev-vdW-DF2": 0.32}, {"member": "Si_Pd in PdSe₂", "note": "Its reservoir is a metal that HSE06 suits poorly. At the charge 0 the same atoms were 0.2 eV lower as another defect, in r²SCAN+rVV10, which isn't counted.", "HSE06": 2.13, "r²SCAN+rVV10": 1.68, "rev-vdW-DF2": 1.45}, {"member": "Si_Ga in GaSe", "note": "In rev-vdW-DF2 a carrier spreads over the cell, unlike in HSE06.", "HSE06": 2.21, "r²SCAN+rVV10": 2.12, "rev-vdW-DF2": 1.73}, {"member": "Si_Ga in GaS", "HSE06": 2.12, "r²SCAN+rVV10": 2.03, "rev-vdW-DF2": 1.86}, {"member": "Si_Ga in GaTe", "HSE06": 2.05, "r²SCAN+rVV10": 1.94, "rev-vdW-DF2": 1.6}, {"member": "Si_Mo in MoSi₂N₄", "HSE06": 4.36, "r²SCAN+rVV10": 4.32, "rev-vdW-DF2": 4.24}, {"member": "Si_W in WSi₂N₄", "HSE06": 4.7, "r²SCAN+rVV10": 4.61, "rev-vdW-DF2": 4.47}, {"member": "Si_Sn in SnO", "note": "At the charge 0 the same atoms were 0.3 eV lower as another defect, in HSE06, which isn't counted.", "HSE06": -0.96, "r²SCAN+rVV10": -0.44, "rev-vdW-DF2": -0.5}, {"member": "Si_Sn in SnS", "note": "At the charge 0 the same atoms were 0.2 eV lower as another defect, in HSE06, which isn't counted.", "HSE06": 0.79, "r²SCAN+rVV10": 0.88, "rev-vdW-DF2": 0.85}, {"member": "Si_Sn in SnSe", "HSE06": 1.01, "r²SCAN+rVV10": 1.06, "rev-vdW-DF2": 1.01}, {"member": "Si_Ge in GeS", "HSE06": 0.25, "r²SCAN+rVV10": 0.3, "rev-vdW-DF2": 0.55}, {"member": "Si_Ge in GeSe", "HSE06": 0.49, "r²SCAN+rVV10": 0.49, "rev-vdW-DF2": 0.54}, {"member": "Si_Bi in BiOCl", "note": "A carrier spreads over the cell, so this value depends on the cell's size. In r²SCAN+rVV10 it moves by +0.00 eV from Γ to the zone's boundary. At the charge 0, r²SCAN+rVV10 has another shape or spin than HSE06, and rev-vdW-DF2 starts from that.", "HSE06": -0.26, "r²SCAN+rVV10": 0.03, "rev-vdW-DF2": 0.08}], "agreement": {"margin": 0.1, "all methods": {"on_each_member's_sign": {"agree": 25, "disagree": 0, "too_close_to_tell": 2}, "on_each_pair's_order": {"agree": 317, "disagree": 5, "too_close_to_tell": 29}}, "r²SCAN+rVV10 against HSE06": {"on_each_member's_sign": {"agree": 25, "disagree": 0, "too_close_to_tell": 2}, "on_each_pair's_order": {"agree": 320, "disagree": 1, "too_close_to_tell": 30}, "mean_difference": -0.0548, "mean_absolute_difference_as_percent_of_the_mean_size": 6.3, "mean_absolute_difference_in_changes_between_members_as_percent_of_their_mean_size": 9.9}, "rev-vdW-DF2 against HSE06": {"on_each_member's_sign": {"agree": 25, "disagree": 0, "too_close_to_tell": 2}, "on_each_pair's_order": {"agree": 327, "disagree": 1, "too_close_to_tell": 23}, "mean_difference": -0.189, "mean_absolute_difference_as_percent_of_the_mean_size": 11.7, "mean_absolute_difference_in_changes_between_members_as_percent_of_their_mean_size": 14.1}}}, {"quantity": "the (+1/0) level, in eV above the middle of each method's own gap", "methods_and_checks": ["Plane-wave DFT, of single defects or pairs in free-standing monolayers, in cells of 72 to 252 sites at Γ, with no spin–orbit coupling. Each charge's lowest shape and spin was searched for, and charged cells are corrected to a lone defect. HSE06, r²SCAN+rVV10 and rev-vdW-DF2 are relaxed on their own lattices. The screened hybrid, whose exact exchange follows the sheet's screening, is a single point on HSE06's structure. X_Y is X on a site of Y, v a vacancy, ad an adatom and i an interstitial. The levels missed their lab check, by about 15% of the gap against 12 that were measured on substrates, and ordered those no better than chance. HSE06's type of doping was right in 24 of 26 cases. No formation energy was checked against a measurement."], "members": [{"member": "Si_Mo in MoS₂", "note": "HSE06's gap is 2.22 eV. At the charge +1, r²SCAN+rVV10 has another shape or spin than HSE06, and rev-vdW-DF2 starts from that.", "HSE06": -0.98, "screened hybrid": -1.0, "r²SCAN+rVV10": -0.96, "rev-vdW-DF2": -0.9}, {"member": "Si_W in WS₂", "note": "HSE06's gap is 2.36 eV.", "HSE06": -1.09, "screened hybrid": -1.05, "r²SCAN+rVV10": -1.01, "rev-vdW-DF2": -0.97}, {"member": "Si_W in WSe₂", "note": "HSE06's gap is 2.08 eV.", "HSE06": -0.99, "screened hybrid": -0.95, "r²SCAN+rVV10": -0.9, "rev-vdW-DF2": -0.84}, {"member": "Si_Mo in MoSe₂", "note": "HSE06's gap is 1.98 eV.", "HSE06": -0.95, "screened hybrid": -0.9, "r²SCAN+rVV10": -0.87, "rev-vdW-DF2": -0.8}, {"member": "Si_Mo in MoTe₂", "note": "HSE06's gap is 1.57 eV. At the charge 0, r²SCAN+rVV10 has another shape or spin than HSE06, and rev-vdW-DF2 starts from that.", "HSE06": -0.59, "screened hybrid": -0.51, "r²SCAN+rVV10": -0.57, "rev-vdW-DF2": -0.62}, {"member": "Si_B in h-BN", "note": "HSE06's gap is 5.67 eV.", "HSE06": -1.19, "screened hybrid": -1.04, "r²SCAN+rVV10": -1.55, "rev-vdW-DF2": -1.29}, {"member": "Si_In in InSe", "note": "HSE06's gap is 2.27 eV. A carrier spreads over the cell, so this is a shallow, band-like level whose depth is mostly set by the cell's size, above all in the screened hybrid. In r²SCAN+rVV10 it moves by +0.30 eV from Γ to the zone's boundary.", "HSE06": 0.73, "screened hybrid": 0.82, "r²SCAN+rVV10": 0.64, "rev-vdW-DF2": 0.36}, {"member": "Si_Hf in HfS₂", "note": "HSE06's gap is 2.18 eV. At the charge +1, r²SCAN+rVV10 has another shape or spin than HSE06, and rev-vdW-DF2 starts from that. At the charge +1 the carrier is lower when spread over the cell in r²SCAN+rVV10, where a higher state that holds it is counted. In HSE06 the charge +1 is never the lowest (negative U).", "HSE06": -1.13, "screened hybrid": -1.14, "r²SCAN+rVV10": -1.25}, {"member": "Si_Zr in ZrS₂", "note": "HSE06's gap is 2.05 eV. In HSE06 the perfect sheet's own level for trapped holes is deeper than this one or within 0.2 eV of it, so in this step the defect holds them little better, if at all. In HSE06 the charge +1 is never the lowest (negative U).", "HSE06": -0.94, "screened hybrid": -0.98, "r²SCAN+rVV10": -0.96}, {"member": "Si_Hf in HfSe₂", "note": "HSE06's gap is 1.36 eV. At the charge 0, r²SCAN+rVV10 has another shape or spin than HSE06, and rev-vdW-DF2 starts from that. At the charge +1 the carrier is lower when spread over the cell in HSE06, where a higher state that holds it is counted. In HSE06 the charge +1 is never the lowest (negative U).", "HSE06": -1.08, "screened hybrid": -1.11}, {"member": "Si_Zr in ZrSe₂", "note": "No such level was found in or near the gap, though a (+2/0) level was."}, {"member": "Si_Pt in PtSe₂", "note": "No such level was found in or near the gap."}, {"member": "Si_Pt in PtS₂", "note": "HSE06's gap is 2.69 eV. In HSE06 the perfect sheet's own level for trapped holes is deeper than this one or within 0.2 eV of it, so in this step the defect holds them little better, if at all.", "HSE06": -1.67, "screened hybrid": -1.54, "r²SCAN+rVV10": -1.36, "rev-vdW-DF2": -1.21}, {"member": "Si_Sn in SnS₂", "note": "HSE06's gap is 2.52 eV. In HSE06 and the screened hybrid the perfect sheet's own level for trapped holes is deeper than this one or within 0.2 eV of it, so in this step the defect holds them little better, if at all. At the charge +1, r²SCAN+rVV10 has another shape or spin than HSE06, and rev-vdW-DF2 starts from that. At the charge +1 the carrier is lower when spread over the cell in r²SCAN+rVV10, where a higher state that holds it is counted. In HSE06 the charge +1 is never the lowest (negative U).", "HSE06": -1.32, "screened hybrid": -1.35, "r²SCAN+rVV10": -1.38}, {"member": "Si_Sn in SnSe₂", "note": "HSE06's gap is 1.52 eV. In HSE06 and the screened hybrid the perfect sheet's own level for trapped holes is deeper than this one or within 0.2 eV of it, so in this step the defect holds them little better, if at all. At the charge +1, r²SCAN+rVV10 has another shape or spin than HSE06, and rev-vdW-DF2 starts from that. At the charge +1 the carrier is lower when spread over the cell in r²SCAN+rVV10, where a higher state that holds it is counted. In HSE06 the charge +1 is never the lowest (negative U).", "HSE06": -0.88, "screened hybrid": -1.02, "r²SCAN+rVV10": -0.98, "rev-vdW-DF2": -0.73}, {"member": "Si_Pd in PdSe₂", "note": "HSE06's gap is 2.21 eV. At the charge 0 the same atoms were 0.2 eV lower as another defect, in r²SCAN+rVV10, which isn't counted.", "HSE06": -0.93, "screened hybrid": -0.86, "r²SCAN+rVV10": -0.88, "rev-vdW-DF2": -1.0}, {"member": "Si_Ga in GaSe", "note": "HSE06's gap is 2.85 eV. In rev-vdW-DF2 a carrier spreads over the cell, unlike in HSE06. In HSE06 the charge 0 is never the lowest (negative U).", "HSE06": 0.76, "screened hybrid": 0.73, "r²SCAN+rVV10": 0.58, "rev-vdW-DF2": 0.53}, {"member": "Si_Ga in GaS", "note": "HSE06's gap is 3.24 eV.", "HSE06": 0.85, "screened hybrid": 0.83, "r²SCAN+rVV10": 0.69, "rev-vdW-DF2": 0.68}, {"member": "Si_Ga in GaTe", "note": "HSE06's gap is 2.17 eV.", "HSE06": 0.56, "screened hybrid": 0.53, "r²SCAN+rVV10": 0.46, "rev-vdW-DF2": 0.31}, {"member": "Si_Mo in MoSi₂N₄", "note": "HSE06's gap is 2.28 eV.", "HSE06": -1.01, "screened hybrid": -1.01, "r²SCAN+rVV10": -1.06, "rev-vdW-DF2": -1.13}, {"member": "Si_W in WSi₂N₄", "note": "HSE06's gap is 2.64 eV.", "HSE06": -1.24, "screened hybrid": -1.2, "r²SCAN+rVV10": -1.22, "rev-vdW-DF2": -1.28}, {"member": "Si_Sn in SnO", "note": "HSE06's gap is 3.99 eV. At the charge 0 the same atoms were 0.3 eV lower as another defect, in HSE06, which isn't counted.", "HSE06": -0.02, "screened hybrid": 0.05, "r²SCAN+rVV10": 0.0, "rev-vdW-DF2": -0.02}, {"member": "Si_Sn in SnS", "note": "HSE06's gap is 2.23 eV. At the charge 0 the same atoms were 0.2 eV lower as another defect, in HSE06, which isn't counted.", "HSE06": -0.46, "screened hybrid": -0.44, "r²SCAN+rVV10": -0.53, "rev-vdW-DF2": -0.58}, {"member": "Si_Sn in SnSe", "note": "HSE06's gap is 1.60 eV. In HSE06 the charge +1 is never the lowest (negative U).", "HSE06": -0.64, "screened hybrid": -0.63, "r²SCAN+rVV10": -0.65}, {"member": "Si_Ge in GeS", "note": "HSE06's gap is 2.46 eV.", "HSE06": -1.07, "screened hybrid": -1.01, "r²SCAN+rVV10": -1.05, "rev-vdW-DF2": -0.75}, {"member": "Si_Ge in GeSe", "note": "HSE06's gap is 1.91 eV.", "HSE06": -1.01, "screened hybrid": -1.03, "r²SCAN+rVV10": -0.99}, {"member": "Si_Bi in BiOCl", "note": "HSE06's gap is 3.77 eV. A carrier spreads over the cell, so this is a shallow, band-like level whose depth is mostly set by the cell's size, above all in the screened hybrid. In r²SCAN+rVV10 it moves by -0.00 eV from Γ to the zone's boundary. At the charge 0, r²SCAN+rVV10 has another shape or spin than HSE06, and rev-vdW-DF2 starts from that. At the charge +1 the same atoms were 0.3 eV lower as another defect, in r²SCAN+rVV10's rough search, which isn't counted. In HSE06 the charge 0 is never the lowest (negative U).", "HSE06": 1.73, "screened hybrid": 1.86, "r²SCAN+rVV10": 1.44, "rev-vdW-DF2": 1.52}], "agreement": {"margin": 0.1, "all methods": {"on_each_member's_sign": {"agree": 24, "disagree": 0, "too_close_to_tell": 1}, "on_each_pair's_order": {"agree": 221, "disagree": 5, "too_close_to_tell": 74}}, "screened hybrid against HSE06": {"on_each_member's_sign": {"agree": 24, "disagree": 0, "too_close_to_tell": 1}, "on_each_pair's_order": {"agree": 230, "disagree": 0, "too_close_to_tell": 70}, "mean_difference": 0.0244, "mean_absolute_difference_as_percent_of_the_mean_size": 5.7, "mean_absolute_difference_in_changes_between_members_as_percent_of_their_mean_size": 8.5}, "r²SCAN+rVV10 against HSE06": {"on_each_member's_sign": {"agree": 23, "disagree": 0, "too_close_to_tell": 1}, "on_each_pair's_order": {"agree": 220, "disagree": 2, "too_close_to_tell": 54}, "mean_difference": -0.0367, "mean_absolute_difference_as_percent_of_the_mean_size": 10.3, "mean_absolute_difference_in_changes_between_members_as_percent_of_their_mean_size": 16.2}, "rev-vdW-DF2 against HSE06": {"on_each_member's_sign": {"agree": 18, "disagree": 0, "too_close_to_tell": 1}, "on_each_pair's_order": {"agree": 138, "disagree": 1, "too_close_to_tell": 32}, "mean_difference": -0.0147, "mean_absolute_difference_as_percent_of_the_mean_size": 17.7, "mean_absolute_difference_in_changes_between_members_as_percent_of_their_mean_size": 23.4}}}, {"quantity": "the (0/-1) level, in eV above the middle of each method's own gap", "methods_and_checks": ["Plane-wave DFT, of single defects or pairs in free-standing monolayers, in cells of 72 to 252 sites at Γ, with no spin–orbit coupling. Each charge's lowest shape and spin was searched for, and charged cells are corrected to a lone defect. HSE06, r²SCAN+rVV10 and rev-vdW-DF2 are relaxed on their own lattices. The screened hybrid, whose exact exchange follows the sheet's screening, is a single point on HSE06's structure. X_Y is X on a site of Y, v a vacancy, ad an adatom and i an interstitial. The levels missed their lab check, by about 15% of the gap against 12 that were measured on substrates, and ordered those no better than chance. HSE06's type of doping was right in 24 of 26 cases. No formation energy was checked against a measurement."], "members": [{"member": "Si_Mo in MoS₂", "note": "HSE06's gap is 2.22 eV.", "HSE06": 0.15, "screened hybrid": 0.19, "r²SCAN+rVV10": 0.16, "rev-vdW-DF2": 0.09}, {"member": "Si_W in WS₂", "note": "HSE06's gap is 2.36 eV.", "HSE06": 0.1, "screened hybrid": 0.14, "r²SCAN+rVV10": 0.14, "rev-vdW-DF2": 0.06}, {"member": "Si_W in WSe₂", "note": "HSE06's gap is 2.08 eV.", "HSE06": 0.09, "screened hybrid": 0.12, "r²SCAN+rVV10": 0.13, "rev-vdW-DF2": 0.07}, {"member": "Si_Mo in MoSe₂", "note": "HSE06's gap is 1.98 eV.", "HSE06": 0.12, "screened hybrid": 0.17, "r²SCAN+rVV10": 0.16, "rev-vdW-DF2": 0.08}, {"member": "Si_Mo in MoTe₂", "note": "HSE06's gap is 1.57 eV. At the charge 0, r²SCAN+rVV10 has another shape or spin than HSE06, and rev-vdW-DF2 starts from that.", "HSE06": 0.02, "screened hybrid": 0.02, "r²SCAN+rVV10": 0.11, "rev-vdW-DF2": 0.08}, {"member": "Si_B in h-BN", "note": "HSE06's gap is 5.67 eV.", "HSE06": 1.56, "screened hybrid": 1.9, "r²SCAN+rVV10": 1.3, "rev-vdW-DF2": 1.2}, {"member": "Si_In in InSe", "note": "HSE06's gap is 2.27 eV. A carrier spreads over the cell at one of the two charges, so this value depends on the cell's size. In r²SCAN+rVV10 it moves by -0.28 eV from Γ to the zone's boundary. At the charge -1 the carrier is lower when spread over the cell in HSE06, where a higher state that holds it is counted.", "HSE06": 1.47, "screened hybrid": 1.44, "r²SCAN+rVV10": 1.31}, {"member": "Si_Hf in HfS₂", "note": "HSE06's gap is 2.18 eV.", "HSE06": 0.89, "screened hybrid": 0.86, "r²SCAN+rVV10": 0.71, "rev-vdW-DF2": 0.54}, {"member": "Si_Zr in ZrS₂", "note": "HSE06's gap is 2.05 eV.", "HSE06": 0.99, "screened hybrid": 0.98, "r²SCAN+rVV10": 0.83, "rev-vdW-DF2": 0.65}, {"member": "Si_Hf in HfSe₂", "note": "HSE06's gap is 1.36 eV. At the charge 0, r²SCAN+rVV10 has another shape or spin than HSE06, and rev-vdW-DF2 starts from that.", "HSE06": 0.45, "screened hybrid": 0.42, "r²SCAN+rVV10": 0.31, "rev-vdW-DF2": 0.16}, {"member": "Si_Zr in ZrSe₂", "note": "HSE06's gap is 1.21 eV.", "HSE06": 0.58, "screened hybrid": 0.55, "r²SCAN+rVV10": 0.45, "rev-vdW-DF2": 0.36}, {"member": "Si_Pt in PtSe₂", "note": "HSE06's gap is 1.98 eV. The defect overlaps its images, so this value depends on the cell's size.", "HSE06": 1.27, "screened hybrid": 1.24}, {"member": "Si_Pt in PtS₂", "note": "HSE06's gap is 2.69 eV. In HSE06 and the screened hybrid the perfect sheet's own level for trapped electrons is deeper than this one or within 0.2 eV of it, so in this step the defect holds them little better, if at all.", "HSE06": 1.6, "screened hybrid": 1.53}, {"member": "Si_Sn in SnS₂", "note": "No such level was found in or near the gap."}, {"member": "Si_Sn in SnSe₂", "note": "No such level was found in or near the gap."}, {"member": "Si_Pd in PdSe₂", "note": "HSE06's gap is 2.21 eV. At the charge 0 the same atoms were 0.2 eV lower as another defect, in r²SCAN+rVV10, which isn't counted. At the charge -1 the same atoms were 0.5 eV lower as another defect, in r²SCAN+rVV10's rough search, which isn't counted.", "HSE06": 1.28, "screened hybrid": 1.19, "r²SCAN+rVV10": 1.09, "rev-vdW-DF2": 1.05}, {"member": "Si_Ga in GaSe", "note": "HSE06's gap is 2.85 eV. In rev-vdW-DF2 a carrier spreads over the cell, unlike in HSE06. In HSE06 the charge 0 is never the lowest (negative U).", "HSE06": 0.69, "screened hybrid": 0.69, "r²SCAN+rVV10": 0.66, "rev-vdW-DF2": 0.96}, {"member": "Si_Ga in GaS", "note": "HSE06's gap is 3.24 eV.", "HSE06": 1.0, "screened hybrid": 1.0, "r²SCAN+rVV10": 1.0, "rev-vdW-DF2": 0.92}, {"member": "Si_Ga in GaTe", "note": "HSE06's gap is 2.17 eV.", "HSE06": 0.88, "screened hybrid": 0.92, "r²SCAN+rVV10": 0.89, "rev-vdW-DF2": 0.87}, {"member": "Si_Mo in MoSi₂N₄", "note": "HSE06's gap is 2.28 eV.", "HSE06": -0.12, "screened hybrid": -0.1, "r²SCAN+rVV10": -0.18, "rev-vdW-DF2": -0.19}, {"member": "Si_W in WSi₂N₄", "note": "HSE06's gap is 2.64 eV.", "HSE06": -0.28, "screened hybrid": -0.23, "r²SCAN+rVV10": -0.32, "rev-vdW-DF2": -0.26}, {"member": "Si_Sn in SnO", "note": "HSE06's gap is 3.99 eV. At the charge -1, r²SCAN+rVV10 has another shape or spin than HSE06, and rev-vdW-DF2 starts from that. At the charge 0 the same atoms were 0.3 eV lower as another defect, in HSE06, which isn't counted. At the charge -1 the same atoms were 0.6 eV lower as another defect, in HSE06, which isn't counted.", "HSE06": 1.29, "screened hybrid": 1.32, "r²SCAN+rVV10": 1.09, "rev-vdW-DF2": 1.18}, {"member": "Si_Sn in SnS", "note": "HSE06's gap is 2.23 eV. In HSE06 and the screened hybrid the perfect sheet's own level for trapped electrons is deeper than this one or within 0.2 eV of it, so in this step the defect holds them little better, if at all. At the charge 0 the same atoms were 0.2 eV lower as another defect, in HSE06, which isn't counted. In HSE06 the charge -1 is never the lowest (negative U).", "HSE06": 1.26, "screened hybrid": 1.27, "r²SCAN+rVV10": 1.22}, {"member": "Si_Sn in SnSe", "note": "No such level was found in or near the gap."}, {"member": "Si_Ge in GeS", "note": "HSE06's gap is 2.46 eV. In HSE06 the perfect sheet's own level for trapped electrons is deeper than this one or within 0.2 eV of it, so in this step the defect holds them little better, if at all. In HSE06 the charge -1 is never the lowest (negative U).", "HSE06": 1.33, "screened hybrid": 1.28, "r²SCAN+rVV10": 1.26}, {"member": "Si_Ge in GeSe", "note": "HSE06's gap is 1.91 eV. In HSE06 and the screened hybrid the perfect sheet's own level for trapped electrons is deeper than this one or within 0.2 eV of it, so in this step the defect holds them little better, if at all. At the charge -1, r²SCAN+rVV10 has another shape or spin than HSE06, and rev-vdW-DF2 starts from that. In HSE06 the charge -1 is never the lowest (negative U).", "HSE06": 1.13, "screened hybrid": 1.13, "r²SCAN+rVV10": 1.08}, {"member": "Si_Bi in BiOCl", "note": "HSE06's gap is 3.77 eV. A carrier spreads over the cell at one of the two charges, so this value depends on the cell's size. In r²SCAN+rVV10 it moves by -0.00 eV from Γ to the zone's boundary. At the charge 0, r²SCAN+rVV10 has another shape or spin than HSE06, and rev-vdW-DF2 starts from that. In HSE06 the charge 0 is never the lowest (negative U).", "HSE06": 1.68, "screened hybrid": 1.56, "r²SCAN+rVV10": 1.61, "rev-vdW-DF2": 1.37}], "agreement": {"margin": 0.1, "all methods": {"on_each_member's_sign": {"agree": 18, "disagree": 0, "too_close_to_tell": 6}, "on_each_pair's_order": {"agree": 225, "disagree": 4, "too_close_to_tell": 47}}, "screened hybrid against HSE06": {"on_each_member's_sign": {"agree": 20, "disagree": 0, "too_close_to_tell": 4}, "on_each_pair's_order": {"agree": 246, "disagree": 1, "too_close_to_tell": 29}, "mean_difference": 0.00667, "mean_absolute_difference_as_percent_of_the_mean_size": 5.6, "mean_absolute_difference_in_changes_between_members_as_percent_of_their_mean_size": 10.7}, "r²SCAN+rVV10 against HSE06": {"on_each_member's_sign": {"agree": 19, "disagree": 0, "too_close_to_tell": 3}, "on_each_pair's_order": {"agree": 200, "disagree": 0, "too_close_to_tell": 31}, "mean_difference": -0.0705, "mean_absolute_difference_as_percent_of_the_mean_size": 11.6, "mean_absolute_difference_in_changes_between_members_as_percent_of_their_mean_size": 15.7}, "rev-vdW-DF2 against HSE06": {"on_each_member's_sign": {"agree": 13, "disagree": 0, "too_close_to_tell": 5}, "on_each_pair's_order": {"agree": 125, "disagree": 3, "too_close_to_tell": 25}, "mean_difference": -0.121, "mean_absolute_difference_as_percent_of_the_mean_size": 23.7, "mean_absolute_difference_in_changes_between_members_as_percent_of_their_mean_size": 27.6}}}]}